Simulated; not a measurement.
{"formula": "Cu3NbTe4", "space_group": "P-43m", "property": "point defect", "of": {"defect": "interstitial Cu"}, "method": {"name": "DD-RSH-CAM supercell at one k-point, with the atoms held where r²SCAN+rVV10 left them after a search in PBEsol, and corrected for its size", "program": "VASP 6.6.1, with our DFT code for the band gap and the permittivities, and pydefect 0.10.1 for the correction", "known_error": "This sort of defect wasn't checked systematically, but donors' levels deeper than 0.1 eV were 0.4 eV from measured ones on average, and anion vacancies' 0.2 eV."}, "notes": ["Charges from +3 to −1 were calculated, in a supercell of 48 atoms whose images lie 10.2 Å apart. There, at one mean-value k-point, away from Γ, VASP relaxed nine defect structures with PBEsol, and then, with r²SCAN+rVV10, the best at each charge that the defect held. A relaxation stops, often at its first step in the second functional, once it is predicted to gain under 4 meV more in the first or 8 meV in the second, and that gain is counted. One that runs out of steps may have up to 50 meV left. The size correction (after Kumagai and Oba) uses a static permittivity of 9.8.", "Where Cu has a partly filled d or f shell, its levels are less sure, since its structures and spins come from semilocal functionals, and a hybrid too can misplace such a shell.", "Each charge's spin was chosen at a k-point that splits degenerate levels, and in PBEsol unless another came close there, so a higher one may be the true one. Only its likeliest places were calculated, so a lower one may have been missed. Only the nearest neighbours are listed, so longer bonds may be left out.", "The remaining notes are on the crystal's structure and ground state.", "r²SCAN+rVV10 puts Cu's and Ag's filled d levels too high, so such a compound's gap is typically 0.6 to 1.1 eV too narrow, and can close."], "caution": "Some of these results are doubtful; see the notes after them.", "values": {"host_band_gap_eV": 1.63, "stable_charges": [1, 0], "further_charges_may_be_stable": true, "transition_levels": [{"charges": "+1/0", "above_valence_band_eV": null, "below_conduction_band_eV": null}]}, "structure": {"cell": {"a": 5.906}, "sites": [["Cu", "3c", 0, 0.5, 0.5], ["Nb", "1b", 0.5, 0.5, 0.5], ["Te", "4e", 0.2408, 0.2408, 0.2408]], "relaxed_in": "r²SCAN+rVV10", "starting_structure": "a calculated one from the Materials Project"}, "ground_state": {"method": "r²SCAN+rVV10", "program": "our DFT code", "energy_above_hull_meV_per_atom": 0, "magnetic_order": "none"}, "notes_on_the_results": {"notes": ["VASP then ran DD-RSH-CAM on three of the defect's structures and on the perfect cell, with the atoms held. Those are the states that were stable in r²SCAN or might become so, with any other spin that lay lowest in PBEsol but that neither of the two could hold, and the hybrid hasn't tested any other charge. The valence-band top is the perfect cell's highest level, moved by r²SCAN's step from its k-point to the true top, and the gap of 1.6 eV is DD-RSH-CAM's by our DFT code. These values leave out spin–orbit coupling, which narrows the ground state's gap by 0.08 eV. DD-RSH-CAM's share of exact exchange falls from 100% at short range to 11% at long range, which is the inverse of the crystal's electronic permittivity, and is half way between at 0.4 Å. Where a band edge is made of d levels whose shell isn't full, DD-RSH-CAM's gap can be far too wide: by 1 to 3 eV in the monoxides from MnO to NiO (Liu et al., 2020, J. Phys.: Condens. Matter 32, 015502). In our tests it is 0.7 eV too wide in TiO₂, whose shell is empty, and in LiCoO₂, whose cobalt has no moment, it is 6.5 eV where HSE06 gives 4.2. In our tests DD-RSH-CAM gives Cu₂O its measured gap, but makes those of CuCl, CuBr and CuI 0.5 to 0.8 eV too wide.", "A carrier is widely spread in the hybrid. In so small a cell its exchange with itself and the size correction then make its level too deep, so that isn't settled.", "A charge of −1 isn't counted, since its last carriers are probably the band's own, which only so small a cell holds near the defect.", "As the Fermi level rises through the gap, the defect's charge seems to go from +1 to 0, then −1. (+1/0) isn't settled, and came out 1.23 eV above the valence-band top and 0.40 eV below the conduction-band bottom. (0/−1) isn't settled, and came out 1.58 eV above the valence-band top and 0.04 eV below the conduction-band bottom.", "Counting from the valence-band top, the study from r²SCAN+rVV10's energies, in HSE06's gap of 1.5 eV, has (+1/0) at 1.23 eV. That puts (+1/0) 0.29 eV below HSE06's conduction-band bottom.", "At a charge of +1, it has 3 Cu at 2.60 to 2.64 Å, 3 Te at 2.71 to 2.76 Å and 1 Nb at 2.91 Å. At a charge of 0, with one unpaired electron and 67% of the atoms' spin on four Nb, it has 3 Cu at 2.61 to 2.64 Å, 3 Te at 2.72 Å and 1 Nb at 2.89 Å. At a charge of −1, it has 3 Cu at 2.60 to 2.63 Å, 3 Te at 2.71 Å and 1 Nb at 2.87 Å.", "At a charge of 0 and −1 a carrier has a wide orbital, which in so small a cell gains up to 0.18 eV too much by exchange with itself, so it may be bound that much less."]}, "run_times": {"this_property": ["Our DFT code, r²SCAN DFPT permittivity and Born charges with their ground state (8 atoms, 5×5×5 k-mesh, further k-points of its own for the field's response): 46 s on 4 vCPUs (AMD EPYC).", "Our DFT code, RPA@r²SCAN dielectric matrix at one q-point with its ground state (8 atoms, 4 k-points, 859 empty bands, 150 eV screening cutoff): 8 s on 16 vCPUs (AMD EPYC).", "Our DFT code, DD-RSH-CAM single point (8 atoms, 5×5×5 k-mesh): 43 s on 16 vCPUs (AMD EPYC).", "Our DFT code, DD-RSH-CAM's screened stand-in single point with band energies (8 atoms, 5×5×5 k-mesh, bands at 5 k-points): 2.2 min on 16 vCPUs (AMD EPYC).", "Our DFT code, r²SCAN single point, 2 runs (8 atoms): 13 s (256 k-points) and 15 s (54 k-points) on 4 vCPUs.", "Our DFT code, r²SCAN single point with band energies, 3 runs (8 atoms): from 7 s (54 k-points, bands at 19 k-points) to 11 s (5×5×5 k-mesh, bands at 4 k-points) on 4 vCPUs (Intel Xeon), summing to 26 s.", "Our DFT code, HSE06 single point with band energies (8 atoms, 5×5×5 k-mesh, bands at 5 k-points): 77 s on 16 vCPUs (AMD EPYC).", "Our DFT code, r²SCAN DFPT Γ-point phonons, permittivity and Born charges with their ground state (8 atoms, 5×5×5 k-mesh, further k-points of its own for the field's response): 90 s on 16 vCPUs (AMD EPYC).", "pydefect, finite-size charge corrections, 12 runs: 2 to 3 s each on 4 vCPUs, summing to 27 s.", "Its runs, timed or not, include those on the perfect crystal, and the semilocal search for the defect's structures."]}}